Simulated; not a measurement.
{"formula": "La2PtCu", "space_group": "Pmc2_1", "property": "optical response and colour of a metal", "method": {"name": "r²SCAN", "program": "dft", "known_error": "In our tests on 21 metals, its reflectance near 633 nm missed the measured one by 4 percentage points in the median, but by 19 to 28 in copper, TiN and AuAl₂, and in an earlier test by 38 in VN."}, "notes": ["The spectrum is that of independent particles, without local fields or spin–orbit coupling. The free electrons' damping isn't calculated, but taken as 0.1 eV. The transitions between bands are smeared by 0.1 eV, and their lifetimes, which would smooth peaks and dips, are left out.", "A reflectance is a flat surface's at normal incidence, and the colour is that of its mirror reflection in daylight. They and ε are means over polarisations. The film is free-standing and has that mean ε, and the sunlight is AM1.5G. The sphere is far smaller than the wavelength, and a value for a range is a mean over photon energy. The dip is the lowest clear local minimum from 390 to 750 nm, and its place is only rough.", "r²SCAN puts the filled d bands of Cu too high, so any transitions from them begin too low, in a true metal by some tenths of an eV. r²SCAN misplaces the f levels of La, so the transitions from or to them are unreliable.", "The lowest plasmon is taken as the first energy at which ε₁ rises through zero with an ε₂ under 2, or under 5 if that zero is sharp. The strongest peak of energy loss can lie far higher. Over 8 eV ε₁ often grazes zero, so the plasmon can be many eV wide, and another zero could have counted. Its energy hasn't been tested against measurement."], "values": {"unscreened_plasma_energy_of_free_electrons_eV": 3.12, "least_unscreened_plasma_energy_over_polarisations_eV": 3.02, "polarisation_of_plasmon_and_onset": "none, as they are those of the mean ε", "lowest_plasmon_eV": 11.23, "interband_onset_eV": null, "reflectance_percent": {"450 nm": 40, "550 nm": 52, "633 nm": 53, "650 nm": 54}, "permittivity_at_633_nm": {"ε1": -2.8, "ε2": 14}, "dip_in_reflectance": {"wavelength_nm": 440, "reflectance_percent": 39}, "interband_ε2": {"0.5 eV": 58, "0.75 eV": 50, "1 eV": 45, "1.25 eV": 34, "1.5 eV": 22, "2 eV": 14, "3 eV": 11, "5 eV": 7.5}, "plasmonic_quality_−ε1/ε2_at_633_nm": 0.2, "colour_CIELAB": {"L*": 76, "a*": -2, "b*": 12, "C*": 12}, "sunlight_absorbed_by_an_opaque_piece_percent": 42, "daylight_through_a_10_nm_film_percent": 33, "width_of_hyperbolic_range_eV": 0.0, "absorption_of_a_small_sphere_in_water_um2_per_um3": {"400 to 700 nm": 21, "700 to 1350 nm": 5.6}, "mean_interband_ε2_from_800_to_2500_nm": 41}, "structure": {"cell": {"a": 4.594, "b": 5.777, "c": 7.576}, "sites": [["La", "2a", 0, 0.1222, 0], ["La", "2b", 0.5, 0.3875, 0.3701], ["Pt", "2a", 0, 0.3783, 0.6459], ["Cu", "2b", 0.5, 0.1188, 0.7216]], "relaxed_in": "r²SCAN", "starting_structure": "a calculated one from the Open Quantum Materials Database"}, "ground_state": {"method": "r²SCAN", "program": "dft", "energy_above_hull_meV_per_atom": 13, "magnetic_order": "none"}, "notes_on_the_results": {"notes": ["The free electrons' plasma energy is 3.12 eV (3.0 along a, 3.2 along b and 3.1 along c). The mean ε₁ first rises through zero at 2.58 eV, but with an ε₂ of 9.4 that is too damped to count as a plasmon. The lowest zero that is sharp, or has little loss, is the plasmon at 11.23 eV.", "Up to 8 eV, the mean ε₂ of the transitions between bands has a local peak of 12 at 3.4 eV. It is already over 1 at 0.3 eV, the lowest energy that is looked at, so no onset is given. A clear window, in which it stays under 1 just above the plasmon, is looked for only where the plasmon lies under 5 eV.", "At 633 nm, depending on the polarisation, it reflects 48% along a, 53% along b and 57% along c, a contrast of 9 points.", "The absorption of a small sphere of it in water has no strong, clear peak between 0.5 and 5 eV, but rises to 69 μm² per μm³ by 5 eV. The sphere's plasmon needs ε₁ near −3.5 and a small ε₂.", "From 0.51 eV to 1.07 eV, ε₁ is negative for one polarisation and positive for another, and that is the widest of several such stretches. But to count as hyperbolic it has to be larger in size than ε₂ in both, and no such range is 0.05 eV wide. Within that stretch it comes nearest at 0.72 eV, where ε is −18 + 50i along a, 8.4 + 56i along b and 5.9 + 51i along c."]}, "run_times": {"this_property": ["r²SCAN single point with independent-particle optics (8 atoms, 320 k-points, 160-point k-mesh for the optics, 174 bands, k·p interpolation between the k-points): 3.2 min on 4 vCPUs (AMD EPYC)."]}}